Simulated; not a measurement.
{"formula": "CaSiO3", "space_group": "P2_1/c", "property": "point defect", "of": {"defect": "interstitial Si"}, "method": {"name": "r²SCAN supercell at one k-point, searched from several starting structures in PBEsol, corrected for its size, and set against HSE06's band edges", "program": "VASP 6.6.1, with our DFT code for the band edges and the permittivity, and pydefect 0.10.1 for the correction", "known_error": "This sort of defect wasn't checked systematically, but donors' levels deeper than 0.1 eV were 0.4 eV from measured ones on average, and anion vacancies' 0.6 eV; formation energies were 0.5 eV off for Schottky and Frenkel pairs, nearly all in halides, and a like calculation of neutral oxygen vacancies was 0.8 eV off."}, "notes": ["Charges from +4 to −2 were calculated, in a supercell of 120 atoms whose images lie 10.2 Å apart. There, at one mean-value k-point, away from Γ, VASP relaxed 26 defect structures with PBEsol, and then, with r²SCAN, the best at each charge that the defect held. A relaxation stops, often at its first step in the second functional, once it is predicted to gain under 4 meV more in the first or 8 meV in the second, and that gain is counted. One that runs out of steps may have up to 50 meV left. The size correction (after Kumagai and Oba) uses a static permittivity of 6.8 to 7.3 by axis.", "The remaining notes are on the crystal's structure and ground state.", "The gap in r²SCAN is typically 20 to 30% too narrow, by our tests."], "caution": "Some of these results are doubtful; see the notes after them.", "values": {"host_band_gap_eV": 6.71, "stable_charges": [4, 2, 0, -1, -2], "transition_levels": [{"charges": "+4/+2", "above_valence_band_eV": 2.54, "below_conduction_band_eV": 4.17}, {"charges": "+2/0", "above_valence_band_eV": 4.63, "below_conduction_band_eV": 2.07}, {"charges": "0/-1", "above_valence_band_eV": 4.91, "below_conduction_band_eV": 1.8}, {"charges": "-1/-2", "above_valence_band_eV": 5.71, "below_conduction_band_eV": 0.99}], "formation_energy_with_fermi_level_at_valence_band_top_eV": {"+4": -9.22, "+3": -6.29, "+2": -4.14, "+1": 0.87, "0": 5.13, "-1": 10.03, "-2": 15.75}, "formation_energy_with_fermi_level_in_mid_gap_eV": 2.57, "growth_for_these_energies": {"favours_the_defect": "most", "chemical_potentials_from_elements_at_0_K_eV": {"Si": 0.0}, "in_equilibrium_with": ["elemental Si"]}, "opposite_growth": {"chemical_potentials_from_elements_at_0_K_eV": {"Si": -7.26}, "in_equilibrium_with": ["O₂ gas at 1000 K and 1 bar", "solid Ca₈Si₅O₁₈ from the Materials Project"], "adds_to_formation_energy_eV": 7.26}, "unpaired_electrons": {"+4": 0, "+2": 0, "0": 0, "-1": 1, "-2": 0}, "capture_of_a_carrier": {"charge_before": 4, "captures": "electron", "zero_phonon_line_eV": 3.77, "relaxation_energy_eV": 1.94, "mean_phonon_energy_meV": 37, "huang_rhys_factor": 53.2, "classical_barrier_to_nonradiative_capture_eV": 0.43, "emission_peak_if_radiative_eV": 1.83, "emission_width_at_300_K_eV": 0.8}}, "structure": {"cell": {"a": 7.075, "b": 7.32, "c": 15.417, "beta": 95.51}, "sites": [["Ca", "4e", 0.0289, 0.1246, 0.2527], ["Ca", "4e", 0.2601, 0.6266, 0.5998], ["Ca", "4e", 0.2632, 0.1218, 0.602], ["Si", "4e", 0.2306, 0.1584, 0.9075], ["Si", "4e", 0.2306, 0.5924, 0.9076], ["Si", "4e", 0.4434, 0.6238, 0.3015], ["O", "4e", 0.0346, 0.6392, 0.8494], ["O", "4e", 0.0358, 0.1124, 0.8479], ["O", "4e", 0.2337, 0.1223, 0.0092], ["O", "4e", 0.2369, 0.6278, 0.0099], ["O", "4e", 0.2725, 0.1242, 0.39], ["O", "4e", 0.2997, 0.6238, 0.2144], ["O", "4e", 0.3299, 0.1253, 0.201], ["O", "4e", 0.4063, 0.6967, 0.8644], ["O", "4e", 0.4076, 0.0556, 0.8642]], "relaxed_in": "r²SCAN", "starting_structure": "a measured one from the Crystallography Open Database"}, "ground_state": {"method": "r²SCAN", "program": "our DFT code", "energy_above_hull_meV_per_atom": 0, "magnetic_order": "none"}, "notes_on_the_results": {"notes": ["Aligned by the mean electrostatic potential, HSE06's valence-band top lies 0.81 eV below r²SCAN's, and its conduction-band bottom 0.30 eV above r²SCAN's, whose gap is 5.60 eV with the supercell's settings. Unless it is said below, a deep level stays put while those edges move, so its depth changes by that edge's shift.", "The level (+4/+2) takes more than one electron at once (negative U), and there the charge +3 lies 0.40 eV higher. The level (+2/0) takes more than one electron at once (negative U), and there the charge +1 lies 0.38 eV higher.", "At a charge of +2, it has 3 O at 1.74 to 1.80 Å. At a charge of +4, it has 4 O at 1.59 to 1.70 Å, and 2 O atoms have moved 0.8 to 0.9 Å towards it. At a charge of 0, it has 2 O at 1.68 to 1.81 Å, and one O atom has moved 1.1 Å away from it. At a charge of −1, with one unpaired electron and 50% of the atoms' spin on one Si, it has 1 O at 1.71 Å, and one O atom has moved 1.7 Å away from it. At a charge of −2, it has 1 O at 1.78 Å, and one O atom has moved 1.7 Å away from it.", "At a charge of +4 the defect can capture an electron from the conduction-band bottom, which frees 3.77 eV. The atoms then move, by 4.4 amu^½ Å in mass-weighted distance, and give 1.94 eV to phonons, so the emission peaks at 1.83 eV. Of that relaxation, 0.38 eV is the correction for the cell's size, mostly for the ions' polarisation beyond it. The motion and its forces are only those within the cell. By the forces that set off that motion, the phonons' mean energy is 37 meV, and so the Huang–Rhys factor is 53. That makes the band 0.63 eV wide at half its height in the cold, and 0.80 eV at 300 K. The two states' parabolas cross 0.43 eV up, which is the classical barrier to capture without light. Any error in HSE06's gap passes into these energies. This capture is at the level (+4/+3), 2.94 eV above the valence-band top and 3.77 eV below the conduction-band bottom. That isn't among the levels above, since the state at a charge of +3 misses being stable by 0.40 eV where it comes nearest. In that state, with one unpaired electron and 43% of the atoms' spin on one Si, it has 4 O at 1.68 to 1.86 Å, and one O atom has moved 0.9 Å towards it. Stiff modes rule the phonons' mean energy, so the Huang–Rhys factor is a lower bound. In our tests in GaN, this method's emission peaks were 0.15 to 0.9 eV too low.", "O₂ is taken as no richer than at 1000 K and 1 bar, and all else is at 0 K. With the Fermi level less than 2.31 eV above the valence-band top its energy is below zero, so it would form until it had pushed the Fermi level back.", "The size correction reaches 3.9 eV, so the energy at a charge of +4 and +3 is less sure. Each charge's spin was chosen at a k-point that splits degenerate levels, and in PBEsol unless another came close there, so a higher one may be the true one. Only its likeliest places were calculated, so a lower one may have been missed. Only the nearest neighbours are listed, so longer bonds may be left out. HSE06 often makes so wide a gap too narrow, by a few tenths of an eV or, in the widest, by over 2 eV, so levels may lie further from one edge or both than is given, and one just inside the true gap may be missed. The edges' error also passes into the formation energies of charged states, and of those with a shallow or localised carrier."]}, "run_times": {"this_property": ["Our DFT code, r²SCAN single point (60 atoms, 18 k-points): 12 s on 16 vCPUs (AMD EPYC).", "Our DFT code, HSE06 single point with band energies (60 atoms, 8 k-points, bands at 1 k-point): 2.9 min on 32 vCPUs (AMD EPYC).", "Our DFT code, r²SCAN single point with band energies (60 atoms, 24 k-points, bands at 4 k-points): 21 s on 16 vCPUs (AMD EPYC).", "Our DFT code, r²SCAN DFPT Γ-point phonons, permittivity and Born charges with their ground state (60 atoms, 18 k-points, further k-points of its own for the field's response): 5.3 min on 16 vCPUs (AMD EPYC).", "pydefect, finite-size charge corrections, 30 runs: 2 to 4 s each on 4 vCPUs, summing to 81 s.", "Its runs, timed or not, include those on the perfect crystal, and any on an element, but not those behind its hull of competing phases."]}}